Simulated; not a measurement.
{"formula": "TlCrBr4", "space_group": "C2/c", "property": "electric field gradients and quadrupole couplings", "method": {"name": "r²SCAN+U+rVV10 (U = 1 eV on Cr)", "program": "dft", "known_error": "In our tests on 74 crystals, none a known magnet or with a U, 83 quadrupole couplings lay typically 10% from the measured ones, but small ones can be far off, and in four salts with nearly degenerate d orbitals Fe's Mössbauer splittings were mostly 1.6 to 3 times too large."}, "notes": ["The gradients are for atoms at rest. Vzz is the tensor's principal value of largest size. A coupling is the size of eQVzz/h, for the isotope's tabulated quadrupole moment Q (Stone, IAEA, INDC(NDS)-0833, 2021). A site's number counts its element's sites in the structure's order.", "Spin–orbit coupling is left out, which can move the gradients at and beside Tl. In our tests it moved some heavy elements' by next to nothing, and Bi's in Bi₂Se₃ by over half.", "We haven't compared a gradient at Tl with measurement, so the known error doesn't cover it.", "The gradients are those of the magnetic state, whose order, uneven filling of the orbitals or slight distortion can give a site a gradient or an asymmetry that the structure's symmetry forbids. Where it makes a site's atoms differ, the largest is given. An NQR line leaves out the hyperfine field of that order, which would split it.", "The remaining notes are on the crystal's structure and ground state.", "In our tests on five chlorides and bromides, the gap in r²SCAN with a U was up to 1.5 eV too narrow.", "r²SCAN+U+rVV10 can choose the wrong magnetic order, or give one to a crystal that really has none."], "caution": "The crystal's structure or ground state is in some doubt; see the notes after the results.", "values": {"sites": {"Tl": {"Vzz_1e21_V_per_m2": -9.52, "asymmetry": 0.12}, "Cr": {"Vzz_1e21_V_per_m2": 1.11, "asymmetry": 0.25, "isotope": "53Cr", "quadrupole_coupling_size_MHz": 4.03, "highest_NQR_line_MHz": 2.04}, "Br1": {"Vzz_1e21_V_per_m2": -26.7, "asymmetry": 0.27, "Vzz_axis": "at 88° to its shortest bond (to Cr)", "isotope": "79Br", "quadrupole_coupling_size_MHz": 199, "highest_NQR_line_MHz": 101}, "Br2": {"Vzz_1e21_V_per_m2": 27.1, "asymmetry": 0.55, "Vzz_axis": "towards a neighbouring Cr", "isotope": "79Br", "quadrupole_coupling_size_MHz": 202, "highest_NQR_line_MHz": 106}}}, "structure": {"cell": {"a": 9.536, "b": 13.665, "c": 6.334, "beta": 116.35}, "sites": [["Tl", "4e", 0, 0.1473, 0.25], ["Cr", "4e", 0, 0.5722, 0.25], ["Br", "8f", 0.1718, 0.4428, 0.186], ["Br", "8f", 0.1568, 0.2965, 0.6893]], "relaxed_in": "r²SCAN+U+rVV10 (U = 1 eV on Cr)", "starting_structure": "a calculated one from the Alexandria database"}, "ground_state": {"method": "r²SCAN+U+rVV10", "program": "dft", "energy_above_hull_meV_per_atom": 65, "magnetic_order": "ferromagnetic", "kind_of_order_is_decided_in_this_method": false}, "notes_on_the_results": {"notes": ["By Löwdin's projections, Br1's p orbital along the axis of Vzz holds 1.92 electrons, and the two across it 1.71 each on average; Br2's p orbital along the axis of Vzz holds 1.64 electrons, and the two across it 1.87 each on average. These counts move charge from anions to cations, so they compare only between sites with like neighbours, and to about 0.03 electron. In our tests such counts followed large changes of a gradient, but not always those of about 10%.", "The remaining notes are on the crystal's structure and ground state.", "The crystal's relaxation moved far from the starting structure.", "The magnetic order is undecided, since the lowest states are too close to rank with confidence.", "The gap depends on the order: in r²SCAN+U+rVV10 and on the same k-points, another state, with opposed spins and no net moment, has a gap that is 0.06 eV wider."]}, "run_times": {"this_property": ["r²SCAN+U+rVV10 single point with electric field gradients (12 atoms, 128 k-points, spin-polarised): 34 s on 16 vCPUs (Intel Xeon).", "r²SCAN+U+rVV10 single point (12 atoms, 128 k-points, spin-polarised): 67 s on 16 vCPUs (Intel Xeon).", "Together these used 27 vCPU-minutes."]}}